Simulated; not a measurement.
{"formula": "BaScP", "space_group": "P4/nmm", "property": "electric field gradients and quadrupole couplings", "method": {"name": "r²SCAN+rVV10", "program": "dft", "known_error": "In our tests on 74 crystals, none a known magnet or with a U, 83 quadrupole couplings lay typically 10% from the measured ones, but small ones can be far off, and in four salts with nearly degenerate d orbitals Fe's Mössbauer splittings were mostly 1.6 to 3 times too large."}, "notes": ["The gradients are for atoms at rest. Vzz is the tensor's principal value of largest size. A coupling is the size of eQVzz/h, for the isotope's tabulated quadrupole moment Q (Stone, IAEA, INDC(NDS)-0833, 2021).", "The gradients are those of the magnetic state, whose order, uneven filling of the orbitals or slight distortion can give a site a gradient or an asymmetry that the structure's symmetry forbids. Where it makes a site's atoms differ, the largest is given. An NQR line leaves out the hyperfine field of that order, which would split it."], "caution": "Some of these results are doubtful; see the notes after them.", "structure": {"origin_choice": 2, "cell": {"a": 4.261, "c": 10.315}, "sites": [["Ba", "2c", 0.25, 0.25, 0.3075], ["Sc", "2a", 0.75, 0.25, 0], ["P", "2c", 0.25, 0.25, 0.8422]], "relaxed_in": "r²SCAN+rVV10", "starting_structure": "a calculated one from the Alexandria database"}, "values": {"sites": {"Ba": {"Vzz_1e21_V_per_m2": -5.44, "asymmetry": 0.0, "isotope": "137Ba", "quadrupole_coupling_size_MHz": 31.0, "highest_NQR_line_MHz": 15.5}, "Sc": {"Vzz_1e21_V_per_m2": 0.14, "asymmetry": 0.0, "Vzz_axis": "along c", "isotope": "45Sc", "quadrupole_coupling_size_MHz": 0.765, "highest_NQR_line_MHz": 0.164}, "P": {"Vzz_1e21_V_per_m2": 1.31, "asymmetry": 0.0}}}, "ground_state": {"method": "r²SCAN+rVV10", "program": "dft", "energy_above_hull_meV_per_atom": 41, "magnetic_order": "ferromagnetic"}, "notes_on_the_results": {"notes": ["At Ba and P, a coarser mesh of k-points may change the gradient by up to a quarter, or by 0.04 × 10²¹ V/m² where it is small.", "The remaining notes are on the crystal's structure and ground state.", "DFT often gives a metal weak moments that the real one lacks, so this one's may not be real."]}, "run_times": {"this_property": ["r²SCAN+rVV10 single point with electric field gradients, 2 runs (6 atoms, spin-polarised): 3.0 min (968 k-points) and 5.7 min (2,250 k-points) on 16 vCPUs (AMD EPYC)."]}}